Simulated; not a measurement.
{"formula": "Ca2PdZn2", "space_group": "Immm", "property": "electron–phonon coupling and superconductivity", "method": {"name": "Harmonic phonons and their coupling to the electrons by linear response in r²SCAN, without spin–orbit coupling, and then the isotropic Eliashberg equations, with an assumed μ* of 0.13, the conventional value (arXiv:cond-mat/9604124), which we take at the phonons' root mean square energy", "program": "dft", "known_error": "In our tests on 39 superconductors it gave 0.3 to 5.5 times the measured transition temperature, and typically 1.3 times, on 20 its λ was typically 1.5 times the value inferred from experiment, and a few metals that hardly superconduct, or don't, got transitions of up to 12 K."}, "notes": ["The mesh of phonons stands for a supercell 13 Å wide. The electrons' smearing of 0.4 eV, with which the phonons were calculated, can hide a weak charge-density wave. For the sums over the Fermi surface, the phonons and their coupling were interpolated onto a much denser mesh.", "Spin fluctuations are left out, and if they are strong here they would lower the transition, or remove it.", "Our own script gets the gap at 0 K, which is Δ and not 2Δ, from the isotropic transition by Mitrović's fit, the coherence length from that gap, and the penetration depth from λ and the plasma energy, as means over directions for a crystal without defects."], "caution": "Some of these results are doubtful; see the notes after them.", "values": {"electron_phonon_coupling_lambda": 0.42, "lambda_by_the_element_that_moves": {"Ca": 0.14, "Pd": 0.14, "Zn": 0.15}, "three_lowest_branches_share_of_lambda_percent": 44, "most_strongly_coupled_share_of_the_zone_that_gives_half_of_lambda_percent": 42, "superconducting_temperature_K": 0.29, "superconducting_temperature_at_other_mu_star_K": {"0.10": 0.64, "0.16": 0.11}, "superconducting_temperature_anisotropic_K": 0.44, "superconducting_temperature_by_mcmillans_formula_K": 0.36, "superconducting_temperature_by_allen_and_dynes_formula_K": 0.37, "superconducting_gap_meV": 0.045, "london_penetration_depth_nm": 49, "coherence_length_nm": 1800, "sommerfeld_coefficient_with_phonon_enhancement_mJ_per_K2_per_mol_of_formula_units": 10, "states_of_both_spins_at_fermi_level_per_eV_per_atom": 0.61, "plasma_energy_eV": 4.8, "root_mean_square_fermi_speed_1e6_m_per_s": 0.56, "coupling_weighted_logarithmic_mean_phonon_energy_meV": 11, "coupling_weighted_root_mean_square_phonon_energy_meV": 15, "lambda_times_mean_square_phonon_energy_meV2": 91, "phonon_energy_below_which_half_of_lambda_lies_meV": 12, "highest_phonon_energy_meV": 28}, "structure": {"cell": {"a": 4.634, "b": 5.032, "c": 9.348}, "sites": [["Ca", "4i", 0, 0, 0.3113], ["Pd", "2b", 0, 0.5, 0.5], ["Zn", "4g", 0, 0.2494, 0]], "relaxed_in": "r²SCAN", "starting_structure": "a calculated one from the Alexandria database"}, "ground_state": {"method": "r²SCAN", "program": "dft", "energy_above_hull_meV_per_atom": 23, "magnetic_order": "none"}, "notes_on_the_results": {"notes": ["The density of states is averaged over much less than 0.1 eV, and a mean over that range differs from it.", "The anisotropic transition temperature is from equations that let the gap vary over the Fermi surface, and follow the density of states away from the Fermi level. At a quarter of that temperature, the middle 90% of the states at the Fermi level have gaps of 0.036 to 0.089 meV, a spread of 87% of their mean. With a transition under 1 K, that spread is unsure, and isn't among the values.", "With an eighth of the points on the mesh for the Fermi surface, λ comes out within 1%, and the transition within 0.1 K. The full mesh's density of states is within 3% of the converged one. The phonons' own mesh wasn't refined. At q = (0, 0.5, 0.5) and q = (0.5, 0, 0.5) in the reciprocal axes of the cell that is given, where a distortion would double the primitive cell, the phonons are merely interpolated, so an instability there could be missed."]}, "run_times": {"this_property": ["r²SCAN single point, 2 runs (5 atoms): 3 s (75 k-points) and 11 s (864 k-points) on 4 vCPUs (Intel Xeon 6975P-C).", "r²SCAN relaxation (5 atoms, 360 k-points, 5 steps): 7 s on 4 vCPUs (AMD EPYC 9R45).", "r²SCAN DFPT electron–phonon coupling with its ground state, Boltzmann resistivity and Eliashberg equations (5 atoms, 432 k-points, 16-point q-mesh, 8,192-point fine k- and q-mesh): 58 min on 60 vCPUs (Intel Xeon).", "Together these used 58 vCPU-hours."]}}